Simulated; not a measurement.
{"formula": "La6Cu2Ag", "space_group": "Immm", "property": "electric field gradients and quadrupole couplings", "method": {"name": "r²SCAN", "program": "dft", "known_error": "In our tests on 74 crystals, 83 quadrupole couplings of various elements lay typically 10% from the measured ones, and within 25% four times in five, though small ones can be far off."}, "notes": ["The gradients are for atoms at rest. Vzz is the tensor's principal value of largest size. A coupling is the size of eQVzz/h, for the isotope's tabulated quadrupole moment Q (Stone, IAEA, INDC(NDS)-0833, 2021). A site's number counts its element's sites in the structure's order."], "structure": {"cell": {"a": 9.957, "b": 10.258, "c": 10.518}, "sites": [["La", "8l", 0, 0.3152, 0.2493], ["La", "8m", 0.1908, 0, 0.1715], ["La", "8n", 0.2767, 0.3284, 0], ["Cu", "4g", 0, 0.1517, 0], ["Cu", "4i", 0, 0, 0.3812], ["Ag", "2b", 0, 0.5, 0.5], ["Ag", "2d", 0.5, 0, 0.5]], "relaxed_in": "r²SCAN", "starting_structure": "a calculated one from the Alexandria database"}, "values": {"sites": {"La1": {"Vzz_1e21_V_per_m2": 8.74, "asymmetry": 0.43, "isotope": "139La", "quadrupole_coupling_size_MHz": 43.5, "highest_NQR_line_MHz": 9.15}, "La2": {"Vzz_1e21_V_per_m2": 3.51, "asymmetry": 0.51, "isotope": "139La", "quadrupole_coupling_size_MHz": 17.5, "highest_NQR_line_MHz": 3.65}, "La3": {"Vzz_1e21_V_per_m2": -11.4, "asymmetry": 0.0, "isotope": "139La", "quadrupole_coupling_size_MHz": 56.9, "highest_NQR_line_MHz": 12.2}, "Cu1": {"Vzz_1e21_V_per_m2": -1.08, "asymmetry": 0.3, "Vzz_axis": "along a", "isotope": "63Cu", "quadrupole_coupling_size_MHz": 5.75, "highest_NQR_line_MHz": 2.92}, "Cu2": {"Vzz_1e21_V_per_m2": -4.31, "asymmetry": 0.14, "Vzz_axis": "along b", "isotope": "63Cu", "quadrupole_coupling_size_MHz": 22.9, "highest_NQR_line_MHz": 11.5}, "Ag1": {"Vzz_1e21_V_per_m2": 5.57, "asymmetry": 0.68}, "Ag2": {"Vzz_1e21_V_per_m2": 6.53, "asymmetry": 0.14}}}, "ground_state": {"method": "r²SCAN", "program": "dft", "energy_above_hull_meV_per_atom": 31, "magnetic_order": "none"}, "notes_on_the_results": {"notes": ["By Löwdin's projections, Cu1's d orbitals hold 9.67 electrons, and dxy + dx²−y² − (dxz + dyz)/2 − dz² is +0.01, with z along the axis of Vzz; Cu2's d orbitals hold 9.67 electrons, and dxy + dx²−y² − (dxz + dyz)/2 − dz² is −0.02, with z along the axis of Vzz. These counts move charge from anions to cations, so they compare only between sites with like neighbours, and to about 0.03 electron. A positive imbalance makes Vzz more positive, but uneven p orbitals, which aren't counted, often outweigh it.", "At La1, La2, La3, Ag1 and Ag2, a coarser mesh of k-points may change the gradient by up to a quarter, or by 0.04 × 10²¹ V/m² where it is small."]}, "run_times": {"this_property": ["r²SCAN single point with electric field gradients, 2 runs (18 atoms): 35 s (192 k-points) and 72 s (7×7×7 k-mesh) on 16 vCPUs (Intel Xeon).", "r²SCAN single point (18 atoms, 192 k-points): 70 s on 16 vCPUs (Intel Xeon).", "Together these used 47 vCPU-minutes."]}}